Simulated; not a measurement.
{"formula": "Ca11Al14O32", "space_group": "C2", "property": "Seebeck coefficient against doping and temperature", "of": {"carriers": "electrons"}, "method": {"name": "Boltzmann equation at a constant relaxation time, on HSE06's bands with spin–orbit coupling, as our own script fitted them to its levels and r²SCAN's", "program": "The DFT code and BoltzTraP2 26.3.1", "known_error": "In our only tests with gaps over 1 eV in r²SCAN, on three oxides and TiCoSb, whose gaps reach 2.2 eV, it fell short of all 14 measured coefficients, typically by a third. Our checks add no k-points between the lines that a note describes, so a value can occasionally be off by several times what they show, above all where many bands cross near an edge, as in a supercell."}, "notes": ["Each mass is that of one parabolic band with as many electrons and the same conductivity or Seebeck coefficient.", "The values without an axis are for grains of all orientations side by side. In so low a symmetry the axes are the conductivity's principal ones, which are found anew at each doping and temperature.", "While one sign of carrier conducts, the coefficient depends on how the relaxation time changes with energy, and not on its length. The second set of values has scattering in proportion to the density of states, which in doped crystals missed measurements by more, nearly always falling short, and sometimes had the wrong sign.", "The highest power factor is sought among the dopings of 10¹⁷ to 10²¹ per cm³ that give the coefficient the carriers' own sign, and leave the Fermi level within 0.5 eV of the gap.", "Doping only moves the Fermi level in the static crystal's bands, which is crude at 10²¹ per cm³. Phonon drag and polarons are left out, and whether the crystal can be so doped or so heated isn't calculated.", "The remaining notes are on the crystal's structure and ground state.", "The gap in r²SCAN is typically 20 to 30% too narrow, by our tests."], "caution": "Some of these results are doubtful; see the notes after them.", "structure": {"cell": {"a": 16.972, "b": 11.986, "c": 11.945, "beta": 134.74}, "sites": [["Ca", "2a", 0, 0, 0], ["Ca", "2a", 0, 0.4742, 0], ["Ca", "2b", 0, 0.7275, 0.5], ["Ca", "4c", 0.1124, 0.8637, 0.8609], ["Ca", "4c", 0.1338, 0.3558, 0.3882], ["Ca", "4c", 0.2477, 0.1111, 0.6321], ["Ca", "4c", 0.2499, 0.6098, 0.8871], ["Al", "2a", 0, 0.7359, 0], ["Al", "2b", 0, 0.9886, 0.5], ["Al", "4c", 0.017, 0.5936, 0.2498], ["Al", "4c", 0.0176, 0.1269, 0.2868], ["Al", "4c", 0.1255, 0.3592, 0.8735], ["Al", "4c", 0.2263, 0.8772, 0.2124], ["Al", "4c", 0.2325, 0.8434, 0.7496], ["Al", "4c", 0.2492, 0.6098, 0.6251], ["O", "4c", 0.0325, 0.2602, 0.7382], ["O", "4c", 0.0434, 0.4652, 0.8492], ["O", "4c", 0.0556, 0.6449, 0.1548], ["O", "4c", 0.0622, 0.0582, 0.4525], ["O", "4c", 0.0644, 0.6787, 0.748], ["O", "4c", 0.0683, 0.0458, 0.8844], ["O", "4c", 0.0948, 0.8274, 0.034], ["O", "4c", 0.1008, 0.8968, 0.6555], ["O", "4c", 0.1475, 0.5534, 0.436], ["O", "4c", 0.1497, 0.1633, 0.3613], ["O", "4c", 0.1805, 0.4235, 0.2456], ["O", "4c", 0.1918, 0.0145, 0.2232], ["O", "4c", 0.1926, 0.7106, 0.6571], ["O", "4c", 0.2148, 0.4128, 0.8607], ["O", "4c", 0.2174, 0.3052, 0.0659], ["O", "4c", 0.2189, 0.2957, 0.6302]], "relaxed_in": "r²SCAN", "starting_structure": "a calculated one from the Materials Project"}, "values": {"net_doping_per_cm3": [1e+18, 1e+19, 1e+20, 1e+21], "seebeck_coefficient_microvolt_per_K": {"300 K": [-413, -222, -73, null], "600 K": [-504, -308, -131, null], "900 K": [-556, -359, -174, null]}, "seebeck_coefficient_with_scattering_by_density_of_states_microvolt_per_K": {"300 K": [-369, -181, -48, null], "600 K": [-456, -262, -94, null], "900 K": [-507, -311, -130, null]}, "seebeck_coefficient_by_axis_microvolt_per_K": {"best conducting": {"300 K": [-413, -222, -74, null], "600 K": [-504, -308, -132, null], "900 K": [-557, -360, -174, null]}, "second": {"300 K": [-413, -222, -73, null], "600 K": [-504, -308, -131, null], "900 K": [-557, -360, -174, null]}, "third": {"300 K": [-414, -222, -73, null], "600 K": [-503, -307, -131, null], "900 K": [-556, -358, -172, null]}}, "conductivity_over_relaxation_time_1e18_per_ohm_m_s": {"300 K": [0.052, 0.51, 5.0, null], "600 K": [0.05, 0.5, 4.9, null], "900 K": [0.049, 0.49, 4.7, null]}, "conductivity_over_relaxation_time_by_axis_1e18_per_ohm_m_s": {"best conducting": {"300 K": [0.053, 0.52, 5.1, null], "600 K": [0.051, 0.51, 5.0, null], "900 K": [0.05, 0.5, 4.9, null]}, "second": {"300 K": [0.051, 0.51, 4.9, null], "600 K": [0.05, 0.5, 4.8, null], "900 K": [0.048, 0.48, 4.7, null]}, "third": {"300 K": [0.051, 0.51, 4.9, null], "600 K": [0.049, 0.49, 4.8, null], "900 K": [0.048, 0.48, 4.6, null]}}, "fermi_level_above_the_conduction_band_bottom_eV": {"300 K": [-0.06, 0.01, 0.14, null], "600 K": [-0.17, -0.05, 0.12, null], "900 K": [-0.31, -0.13, 0.09, null]}, "conductivity_mass_in_electron_masses": {"300 K": [0.55, 0.55, 0.57, null], "600 K": [0.56, 0.56, 0.58, null], "900 K": [0.58, 0.58, 0.6, null]}, "seebeck_mass_in_electron_masses": {"300 K": [0.54, 0.54, 0.54, null], "600 K": [0.54, 0.54, 0.55, null], "900 K": [0.54, 0.54, 0.55, null]}, "highest_power_factor_over_relaxation_time_1e10_W_per_m_K2_s": {"300 K": 3.0, "600 K": 8.4, "900 K": 15}, "doping_at_that_power_factor_per_cm3": {"300 K": 3e+19, "600 K": 1e+20, "900 K": 2e+20}, "seebeck_coefficient_at_that_power_factor_microvolt_per_K": {"300 K": -132, "600 K": -134, "900 K": -141}, "gap_of_these_bands_eV": 4.89}, "ground_state": {"method": "r²SCAN", "program": "dft", "energy_above_hull_meV_per_atom": 14, "magnetic_order": "none"}, "notes_on_the_results": {"notes": ["The bands are r²SCAN's, corrected by a fit to HSE06's own levels at 33 k-points. Near the edges the fit misses a point that is left out of it by about 1 meV, on average.", "The bands have a gap of 4.89 eV, against a gap of 3.83 eV in r²SCAN with spin–orbit coupling.", "Within 0.3 eV of their bottom, the conduction bands have minima at Γ (one valley).", "The sums count the calculated bands' states within 1.2 eV of the band edges, with BoltzTraP2's limit on the Fermi function's argument (fd._FD_XMAX) set to 60. For the second set, our script finds the mean squared velocity at each energy in bins of 0.005 meV, on up to eight randomly shifted k-meshes.", "BoltzTraP2 interpolated the bands from 946 k-points that symmetry leaves distinct, and misses further points near the edges by about 1 meV. The crystal's lattice planes lie up to 8.5 Å apart, so each k-point near a band edge was put on a line of 16 across the zone, at right angles to those planes. As a check, the sums were repeated with lines of half as many, with other random shifts. That changes the given tables of Seebeck coefficients and conductivities by 1% or less, with a coefficient's size taken as at least 86 μV/K and at most 500.", "A null Seebeck coefficient at one doping is where the Fermi level would lie over 0.5 eV beyond the gap, which wasn't calculated."]}, "run_times": {"this_property": ["r²SCAN+SOC single point with band energies, 5 runs (57 atoms, 16 k-points): from 44 s (bands at 3 k-points) to 3.8 min (bands at 34 k-points) on 16 vCPUs, summing to 12 min.", "Gaussian-process model of a hybrid's correction to the bands, 3 runs: 1 s each on 4 vCPUs (Intel Xeon), summing to 3 s.", "HSE06+SOC single point with band energies, 5 runs (57 atoms, 4 k-points, bands at 6 k-points, light settings): 10 to 20 min each on 32 vCPUs (Intel Xeon), summing to 72 min.", "r²SCAN+SOC single point with band energies, 19 runs (57 atoms, 16 k-points): from 4.1 min to 16 min (both of those: bands at 47 k-points) on 16 vCPUs (Intel Xeon), summing to 2.1 h.", "BoltzTraP2, band interpolation and Boltzmann transport, 2 runs (57 atoms, 60 bands): 39 s (466 irreducible k-points) and 40 s (946 irreducible k-points) on 4 vCPUs (AMD EPYC).", "BoltzTraP2, band interpolation and search for valleys (57 atoms, 60 bands, 66 irreducible k-points): 4 s on 4 vCPUs (AMD EPYC).", "Together these used 75 vCPU-hours."]}}